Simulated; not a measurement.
{"property": "capture of carriers at a defect's level", "host": "Hf₀.₅Zr₀.₅O₂ in hafnia's polar orthorhombic form, with Hf and Zr in alternate (001) planes", "formula": "HfZrO4", "space_group": "Pc", "defect": "Al on a site of Hf next to W on a site of Hf", "symbol": "Al_Hf–W_Hf", "level": "(-1/-2)", "method": "Every value is calculated by DFT, and not measured, in our plane-wave PAW DFT code. Each is under its method's name: the screened hybrid HSE06; DD-r²SCAN, which is r²SCAN with a share of 1/ε∞ = 0.205 of unscreened exact exchange; the middle-range hybrid HISS; or plain r²SCAN, whose gap is too narrow. The cell has 144 sites, on r²SCAN's lattice, with one mean-value k-point and smooth cutoffs centred on 510 eV (HSE06 and HISS) and 540 eV (DD-r²SCAN and r²SCAN). Each charge's start came from a search of many sites, shapes and spins in r²SCAN and HSE06, on an earlier build. HSE06 relaxed those starts. To find two states that a downhill path joins, one charge's structure is then given the other charge and relaxed. Each method relaxed both states at those spins, and followed each along the line through the minima, with closed shells kept unpolarised. Lower electronic states were searched for at both minima's structures, and not at the other points. The points take a looser SCF tolerance than the default, which moved a test's energy by under 0.2 meV. Where the carrier leaves its orbital on the defect, the difference of the two curves is extended as a straight line. Levels have Kumagai and Oba's correction (Phys. Rev. B 89, 195205), and count from that method's own band edges. The ions beyond the cell are added, as a second vibration that a point charge displaces, to the relaxation energies, Huang–Rhys factors, light, barriers and cross-sections. Cross-sections follow Alkauskas, Yan and Van de Walle (Phys. Rev. B 90, 075202), on each method's anharmonic curves. All take HSE06's electron–phonon coupling with the bands within 26 meV of the edge, uncorrected for the cell's charge, and a point charge's Sommerfeld factor at HSE06's harmonic mean mass. That analysis is by our own code. There is no spin–orbit coupling, dispersion term, vibrational entropy or narrowing of the gap by vibrations.", "lab_check": {"result": "This kind missed most of the marks that were set before it was compared with measurements. Only its levels passed. The figures are HSE06's, mostly for Si, Ge and GaN, and no gate oxide or silicon nitride was checked.", "levels": "Passed in HSE06 and DD-r²SCAN, and missed in the other two. 55 of 57 were found, and missed by 0.13 eV on average (10% of the gap), and by up to 0.67. DD-r²SCAN's missed by 0.13, HISS's by 0.18 and r²SCAN's by 0.28. Differences within a host missed by 0.14 eV, which is 90% of their mean size, though those over 0.2 eV had the right sign in 93% of pairs. The only three in oxides (Ga₂O₃ and ZnO) were all about 0.4 eV too shallow (34 to 71% of their depth). HSE06's gaps of GaN and AlN are 8% too narrow, and the other hybrids' 5 to 16% too wide. Oxides' gaps may be further off.", "relaxation_energies": "Missed. 20 were too large by 0.17 eV on average (53% of the measured mean), as an offset and not a factor, and the other hybrids' were larger still. In GaN about 0.07 eV of that comes from how the measured ones are defined. Changes within a host were good to 28%, and those over 0.1 eV had the right sign in 96% of pairs. Ten phonon energies were 37% too low, largely as they leave out the ions beyond the cell.", "light": "Missed. All 16 energies were too low, by 0.45 eV on average (17%; DD-r²SCAN's missed by 12% and HISS's by 11%) and by up to 1.3 in ZnO, though changes over 0.2 eV within a host all had the right sign. Ten widths in GaN were within 11% on average, but their order was unreliable.", "cross_sections": "Missed badly. 30 of 44 got a value. The 16 that release under three times their relaxation energy were off by a median factor of 10, and by up to 10⁵. The other 14 were off by a median factor of about 6,000, and by up to 10¹⁰ or more, nearly all too low, as were all 7 at attractive centres.", "barriers": "Missed. The cross-sections' own had a value for only 11, which missed by 0.02 eV on average, or as much as their size. Of the 16 classical barriers on the curves, 8 were under 0.1 eV, and the rest were 0.12 to 2.3 eV. So a high barrier or a small cross-section here doesn't show that the real capture is slow."}, "known_error": "A random sample, of 69 levels of 25 defects, was repeated in HSE06 in a cell about twice as large, at one k-point. In gaps over 2 eV the levels moved by 0.3% of the gap on average, the relaxation energies by 1.5% of their mean and the barriers by 5% of theirs. In narrower gaps those were 1.3%, 7% and 27%, the last mostly in a few cases. Cross-sections typically moved under twofold, but at worst by over 10⁵ (in Ge). By the later, fuller set of those repeats, about one in nine distances between the minima, and one in seven Huang–Rhys factors, moved by 10% or more. Searching 26 crossings in all coordinates changed their barriers by about 20% of their mean, and lowered 5 by over 0.1 eV. In a small cell, VASP's HSE06 repeated 172 sums of the two relaxation energies to 0.3% of their mean in the wider gaps, and to 0.5% in the narrower. In one more it ended in another electronic state, and was 55% higher. A barrier that rests on an extended curve is rough. Searching 61 defects again, with three times the random moves, found a lower state at 7 of their 183 stable charges (4%).", "definitions": "Q is the mass-weighted distance along the straight line from the higher charge's minimum (x = 0) to the lower's (x = 1). A charge's relaxation energy is its energy at the other's structure above its own minimum. Its phonon energy is from the cell's curvature along Q about that minimum, and its Huang–Rhys factor counts the phonons in its relaxation. A barrier on the curves is the least classical energy at which the two states meet, with the carrier at its band's edge. Tunnelling or a crossing off the line can make a real activation energy far lower, and a repulsive centre's field adds to it. Marcus's is (released − λ)²/4λ, for the mean relaxation energy λ, where the two are within twofold. A capture is inverted if it releases more than the final charge's relaxation energy. Light's energies are vertical ones, between the level and that band's edge. They're given where they lie in the gap and both charges keep the carrier on the defect, and don't show that it glows. A width is at half height, for a Gaussian. It takes one vibration along the line for all those in the cell, and so is narrower than they would give wherever soft and stiff ones both take part. A cross-section is for direct capture by many phonons alone, into one final structure, and is the coefficient over √(3kT/m), with the density-of-states mass. It leaves out capture through excited or hydrogen-like states, other vibrations, Auger capture and light, so a real one can be far larger. The carrier is taken to be in its band, though many oxides trap holes by themselves. A host's atom between the sites, with an empty site beside it, has sometimes just swung aside by about 1 Å, with its bonds whole. A small v is a vacancy.", "notes_with_values_in_HSE06_unless_they_name_another_method": ["In this host HSE06 traps a hole with no defect, about 0.35 eV from its band's edge. So a defect binds one only by as much as its level is deeper than that.", "Some of these results are doubtful; see the notes after them."], "band_gap_eV": {"HSE06": 5.62, "DD-r²SCAN": 6.33, "HISS": 6.49, "r²SCAN": 4.47}, "level_above_valence_band_eV": {"HSE06": 4.62, "DD-r²SCAN": 4.95, "HISS": 5.24, "r²SCAN": 3.9}, "distance_between_the_minima_u½Å": {"HSE06": 4.81, "DD-r²SCAN": 4.67, "HISS": 4.57, "r²SCAN": 4.99}, "longest_move_of_an_atom_Å": {"HSE06": 0.43, "DD-r²SCAN": 0.42, "HISS": 0.43, "r²SCAN": 0.43}, "part_of_each_relaxation_energy_from_ions_beyond_the_cell_eV": 0.29, "states": [{"charge": -1, "net_spin_μB": 2, "structure_in_HSE06": "One W lies on a 7-fold site of Hf, with 7 O at 2.02 to 2.37 Å. One Al lies on a 7-fold site of Hf, with 6 O at 1.89 to 2.13 Å. Those two atoms are 3.47 Å apart.", "relaxation_energy_eV": {"HSE06": 1.2, "DD-r²SCAN": 1.25, "HISS": 1.29, "r²SCAN": 1.14}, "phonon_energy_meV": {"HSE06": 23, "DD-r²SCAN": 23, "HISS": 24, "r²SCAN": 22}, "Huang_Rhys_factor": {"HSE06": 44.0, "DD-r²SCAN": 45.0, "HISS": 45.0, "r²SCAN": 42.0}}, {"charge": -2, "net_spin_μB": 3, "structure_in_HSE06": "One W lies 0.30 Å from a 7-fold site of Hf, with 6 O at 2.07 to 2.17 Å. One Al lies on a 7-fold site of Hf, with 6 O at 1.87 to 2.12 Å. Those two atoms are 3.71 Å apart.", "relaxation_is_a_rough_one_from_an_extended_curve_in": "HSE06 and r²SCAN", "relaxation_energy_eV": {"HSE06": 1.49, "DD-r²SCAN": 1.51, "HISS": 1.64, "r²SCAN": 1.21}, "phonon_energy_meV": {"HSE06": 22, "DD-r²SCAN": 22, "HISS": 24, "r²SCAN": 20}, "Huang_Rhys_factor": {"HSE06": 59.0, "DD-r²SCAN": 58.0, "HISS": 61.0, "r²SCAN": 50.0}}], "electron_capture": {"reaction": "Al_Hf–W_Hf(-1) + e⁻ → Al_Hf–W_Hf(-2)", "centre": "repulsive", "energy_released_eV": {"HSE06": 1.0, "DD-r²SCAN": 1.39, "HISS": 1.26, "r²SCAN": 0.57}, "barrier_rests_on_an_extended_curve_in": "HSE06 and DD-r²SCAN", "barrier_on_the_curves_eV": {"HSE06": 0.04, "DD-r²SCAN": 0.0, "HISS": 0.03, "r²SCAN": 0.12}, "Marcus's_barrier_eV": {"HSE06": 0.02, "DD-r²SCAN": 0.0, "HISS": 0.01, "r²SCAN": 0.08}, "absorbed_light_that_frees_the_carrier_eV": {"HSE06": 2.2, "DD-r²SCAN": 2.63, "HISS": 2.54, "r²SCAN": 1.71}, "doubts_on_the_cross_section": "The coupling along the line is very weak, as it is where symmetry forbids it, so other vibrations, or a band just past the edge, may carry the capture.", "direct_multiphonon_cross_section_at_300_K_cm²": {"HSE06": 2.3e-18, "DD-r²SCAN": 9.6e-18, "HISS": 4e-18, "r²SCAN": 2.1e-19}, "its_range_among_the_hybrids_in_decades": 0.6, "in_HSE06": {"coupling_eV_per_u½Å": 0.0039, "coupling_taken_at": "Al_Hf–W_Hf(-2)", "Sommerfeld_factor_at_300_K": 0.015, "coefficient_at_300_K_cm³_per_s": 2e-11, "cross_section_cm²": {"150 K": 3.9e-19, "450 K": 4.8e-18}, "its_activation_energy_near_300_K_eV": 0.05}}, "hole_capture": {"reaction": "Al_Hf–W_Hf(-2) + h⁺ → Al_Hf–W_Hf(-1)", "centre": "attractive", "energy_released_eV": {"HSE06": 4.62, "DD-r²SCAN": 4.95, "HISS": 5.24, "r²SCAN": 3.9}, "barrier_rests_on_an_extended_curve_in": "HSE06, DD-r²SCAN and HISS", "barrier_on_the_curves_eV": {"HSE06": "over 2.5", "DD-r²SCAN": "over 2.5", "HISS": "over 2.5", "r²SCAN": "not found, as too few points count"}, "Marcus's_barrier_eV": {"HSE06": 1.99, "DD-r²SCAN": 2.3, "HISS": 2.43, "r²SCAN": 1.57}, "emitted_light_eV": {"HSE06": 3.42, "DD-r²SCAN": 3.7, "HISS": 3.95, "r²SCAN": 2.76}, "its_width_at_0_K_eV": {"HSE06": 0.44, "DD-r²SCAN": 0.45, "HISS": 0.46, "r²SCAN": 0.42}, "doubts_on_the_cross_section": "In HSE06 the capture releases over three times its relaxation energy, where one vibration gives far too little, and other routes usually take over. An attractive centre often captures much faster through its hydrogen-like states.", "direct_multiphonon_cross_section_at_300_K_cm²": {"HSE06": "under 1e-24", "DD-r²SCAN": "under 1e-24", "HISS": "under 1e-24"}, "in_HSE06": {"coupling_eV_per_u½Å": 0.014, "coupling_taken_at": "Al_Hf–W_Hf(-2)", "Sommerfeld_factor_at_300_K": 18.0}}, "agreement_between_methods": {"the_level_lies": {"in the gap's upper half": "HSE06, DD-r²SCAN, HISS and r²SCAN"}, "the_lower_barrier_on_the_curves_is": {"the electron's": "HSE06, DD-r²SCAN and HISS"}, "the_electron's_capture_is": {"not inverted": "HSE06, DD-r²SCAN, HISS and r²SCAN"}, "the_hole's_capture_is": {"inverted": "HSE06, DD-r²SCAN, HISS and r²SCAN"}, "range_of_λ_among_the_hybrids_as_percent_of_its_mean": 9}, "atoms_in_HSE06": {"orbital_that_takes_the_carrier": "By Löwdin's projections at x = 0.5 and one k-point, which can make like atoms differ, it has 67% on W1 (mostly d), and 2% on the half of the atoms that is furthest from the defect.", "bonds_and_near_distances_that_change_most_Å_from_-1_to_-2": ["O7–W1 2.374 → 3.055", "O7–Al1 2.051 → 1.875", "O8–W1 2.062 → 2.167", "O9–W1 2.065 → 2.159", "O6–W1 2.040 → 2.130", "Zr2–O7 2.096 → 2.012"], "columns": "atom | place at x = 0, in Å from the defect's middle | move to x = 1, in Å | moments at x = 0 and 1, in μB | Bader charges likewise", "nearest_atoms": ["W1 | 1.24 -1.21 -0.05 | 0.21 -0.10 0.13 | 1.53 2.24 | 2.49 2.05", "Al1 | -1.24 1.21 0.05 | -0.01 0.01 -0.03 | 0.01 0.01 | 2.58 2.59", "O1 | -0.88 2.10 1.69 | -0.02 0.00 0.00 | 0.00 0.00 | -1.46 -1.46", "O2 | -2.27 2.62 -0.78 | 0.00 0.03 0.00 | 0.00 0.00 | -1.48 -1.47", "O3 | 0.29 2.13 -0.77 | 0.03 0.03 0.03 | 0.00 0.00 | -1.45 -1.44", "O4 | 1.75 -2.26 1.60 | -0.04 0.01 0.30 | 0.03 0.08 | -1.32 -1.34", "O5 | -2.69 0.17 1.02 | -0.02 0.01 -0.02 | 0.00 0.00 | -1.45 -1.45", "O6 | 0.30 -2.85 -0.82 | 0.04 -0.04 0.00 | 0.06 0.07 | -1.34 -1.36", "O7 | -0.48 -0.14 -1.29 | -0.30 0.27 -0.13 | 0.01 0.03 | -1.42 -1.44", "O8 | 2.23 0.08 -1.32 | 0.01 0.02 -0.04 | 0.05 0.06 | -1.35 -1.39", "O9 | -0.12 -0.24 1.15 | 0.01 0.02 -0.07 | 0.05 0.05 | -1.38 -1.40", "O10 | 2.92 -2.29 -0.85 | 0.09 -0.04 -0.03 | 0.04 0.07 | -1.35 -1.35", "O11 | 2.47 0.10 1.17 | 0.04 0.03 0.04 | 0.03 0.06 | -1.36 -1.37", "Zr1 | 3.53 -1.26 2.44 | 0.01 -0.02 0.03 | 0.01 0.06 | 2.73 2.71", "Zr2 | -1.74 -1.22 -2.57 | -0.04 0.03 0.01 | 0.01 0.01 | 2.75 2.73", "Zr3 | 0.88 -3.94 2.44 | -0.03 -0.03 0.03 | 0.01 0.04 | 2.74 2.72"]}, "curves_in_HSE06": {"columns": "x | Q in u½Å | the cell's energy in eV above its own minimum, of Al_Hf–W_Hf(-1) | of Al_Hf–W_Hf(-2). Brackets mark a point that the curve leaves out, as one charge's electrons are changing their state there or before it, and a dash one that wasn't obtained.", "points": ["-0.92 | -4.44 | 2.683 | –", "-0.75 | -3.61 | 1.473 | –", "-0.56 | -2.67 | 0.660 | –", "-0.35 | -1.71 | 0.225 | (1.381)", "0.00 | 0.00 | 0.000 | (1.127)", "0.25 | 1.20 | 0.074 | 0.705", "0.50 | 2.41 | 0.267 | 0.323", "0.75 | 3.61 | 0.551 | 0.081", "1.00 | 4.81 | 0.914 | 0.000", "1.33 | 6.39 | 1.506 | 0.140", "1.68 | 8.08 | (2.361) | 0.598", "2.04 | 9.82 | – | 1.399", "2.42 | 11.65 | – | 2.602"]}, "repeats": {"HSE06_in_96_sites_at_one_k_point": {"level_above_valence_band_eV": 4.62, "distance_u½Å": 4.8, "relaxation_energies_eV": [1.19, 1.43], "barriers_eV": {"electron": 0.04, "hole": "over 2.5"}}, "HSE06_in_312_sites_at_one_k_point": {"note": "A relaxation energy is a rough one, from an extended curve.", "level_above_valence_band_eV": 4.62, "distance_u½Å": 5.05, "relaxation_energies_eV": [1.23, 1.5], "barriers_eV": {"electron": 0.05, "hole": "over 2.5"}, "cross_sections_at_300_K_cm²": {"electron": 1.5e-18, "hole": "under 1e-24"}}}, "host_crystal": {"primitive_cell_Å": ["0.0000 5.0511 0.0000", "-0.0077 0.0000 5.0781", "5.2654 0.0000 -0.0080"], "supercell_matrix": [[-2, 1, -1], [1, -2, -1], [-1, -2, 1]], "nearest_image_Å": 12.5, "means_over_directions_in_r²SCAN": {"optical_permittivity": 4.88, "static_permittivity": 23.6, "mean_longitudinal_optical_phonon_meV": 83}, "masses_of_one_band_and_valley_in_HSE06": {"electron": {"density_of_states": 1.8, "harmonic_mean": 1.8}, "hole": {"density_of_states": 2.5, "harmonic_mean": 1.7}}}, "notes_on_the_results": {"notes_with_values_in_HSE06_unless_they_name_another_method": ["This Al_Hf–W_Hf(-1) lies 0.08 eV above the lowest that was found at that charge, and so is metastable. The level between the two charges' lowest states is at 4.69 eV from the valence band's edge.", "In DD-r²SCAN the carrier changes its orbital on the defect between the minima. The curves keep to one orbital, so barriers beyond that change are less sure."]}, "run_times": ["HSE06 relaxation and search for lower electronic states in our DFT code, 4 runs (144 atoms): 40 to 53 s each on one H100.", "HSE06 in our DFT code: both charges' relaxations, the points of both curves, and the searches for lower electronic states, 3 runs (96 to 312 atoms): 159 to 1,060 s each on one H100.", "HSE06 relaxation of the perfect supercell, and band edges in the primitive cell, in our DFT code, 2 runs (96 to 144 atoms): 12 to 24 s each on one H200.", "HSE06 electron–phonon couplings with the band edges in our DFT code, 2 runs (144 to 312 atoms): 190 to 956 s each on one H100.", "DD-r²SCAN in our DFT code: both charges' relaxations, the points of both curves, and the searches for lower electronic states (144 atoms): 364 s on one H100.", "DD-r²SCAN relaxation of the perfect supercell, and band edges in the primitive cell, in our DFT code (144 atoms): 24 s on one H200.", "HISS in our DFT code: both charges' relaxations, the points of both curves, and the searches for lower electronic states (144 atoms): 411 s on one H100.", "HISS relaxation of the perfect supercell, and band edges in the primitive cell, in our DFT code (144 atoms): 34 s on one H200.", "r²SCAN in our DFT code: both charges' relaxations, the points of both curves, and the searches for lower electronic states (144 atoms): 1,353 s on 32 vCPUs (AMD EPYC 9755).", "r²SCAN relaxation of the perfect supercell, and band edges in the primitive cell, in our DFT code (144 atoms): 17 s on 32 vCPUs (AMD EPYC).", "HSE06 relaxation of the perfect supercell, and band edges in the primitive cell, in our DFT code (312 atoms): 29 s on one H100.", "HSE06 search for the two states' crossing in all coordinates, in our DFT code (144 atoms): 1,530 s on one H100.", "two points in the RPA on HSE06's orbitals in our DFT code, in the small cell, 2 runs (96 atoms): 413 to 975 s each on one H100."]}